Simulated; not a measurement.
{"formula": "Ca3Zn8Al3", "space_group": "Immm", "property": "Bader charges", "method": {"name": "r²SCAN, with Bader's analysis of the density", "program": "our DFT code", "known_error": "In our tests on over 100 crystals, our DFT code's and VASP's mean charges of an element differed by 0.01 e in the median, and by about 0.3 e at most, in perchlorates, where our DFT code's match a calculation with all the electrons."}, "notes": ["Sites are numbered by element in the order of the structure's list, and are given only where an element's atoms differ by 0.05 e or more.", "A Bader charge is not an oxidation state: in a salt it's usually smaller, and in an alloy it also counts how the atoms share the space.", "Our own script averages the atoms' charges, and gives any maximum of the density on a bond between two like atoms of a non-metal or metalloid to those atoms.", "Electrons between the atoms, as in an electride, count as an atom's unless the density has a maximum there."], "values": {"mean_charges_e": {"Ca": 1.36, "Zn": -0.62, "Al": 0.3}, "charges_of_unlike_sites_e": {"Ca1": 1.4, "Ca2": 1.34, "Al1": 0.08, "Al2": 0.42}, "mean_basin_volumes_Å3": {"Ca": 13.9, "Zn": 20.7, "Al": 17.2}}, "structure": {"cell": {"a": 4.275, "b": 9.429, "c": 12.849}, "sites": [["Ca", "2a", 0, 0, 0], ["Ca", "4i", 0, 0, 0.3002], ["Zn", "8l", 0, 0.2787, 0.1337], ["Zn", "8l", 0, 0.3616, 0.3337], ["Al", "2d", 0.5, 0, 0.5], ["Al", "4h", 0, 0.2048, 0.5]], "relaxed_in": "r²SCAN", "starting_structure": "a calculated one from the Alexandria database"}, "ground_state": {"method": "r²SCAN", "program": "our DFT code", "energy_above_hull_meV_per_atom": 21, "magnetic_order": "none"}, "run_times": {"this_property": ["Our DFT code, r²SCAN single point with Bader charges (14 atoms, 400 k-points): 13 s on 16 vCPUs (AMD EPYC)."]}}